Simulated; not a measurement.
{"formula": "BaAu2F8", "space_group": "I422", "property": "refractive index and optical absorption", "method": {"name": "r²SCAN by independent particles, moved to HSE06's gap, without excitons, local fields, phonons or spin–orbit coupling", "program": "dft", "known_error": "In our tests on 54 crystals with direct gaps over 1.2 eV, it missed the refractive index measured below the gap by 3% on average, while Abbe numbers were about a quarter too high, and absorption near the edge was often only half the measured."}, "notes": ["If p, d or f levels of Au form a band edge, spin–orbit coupling mixes them, which can brighten a weak or forbidden transition, though not one that parity forbids.", "If this gap lies between the filled and the empty d levels of Au, excitations within that shell can absorb light far below it.", "The onsets share the error of HSE06's gap. In our one test on a compound with trivalent Cu, Ag or Au, the mixed-valent AgO, HSE06's gap was a few tenths of an eV narrower than the measured one, though it often overstates other metals' gaps between d levels.", "Coordinates of k are in the reciprocal axes of the conventional cell.", "The remaining notes are on the crystal's structure and ground state.", "In our tests on compounds of Rh, Ir, Pd, Pt or Au with oxygen or a halogen, the gap in r²SCAN was typically 30 to 50% narrower than HSE06's, which may itself be too wide.", "With spin–orbit coupling a gap in r²SCAN is usually too narrow, so it needn't be nearer the real one than the gap without."], "caution": "Some of these results are doubtful; see the notes after them.", "structure": {"cell": {"a": 5.823, "c": 11.927}, "sites": [["Ba", "2a", 0, 0, 0], ["Au", "4d", 0, 0.5, 0.25], ["F", "16k", 0.163, 0.3303, 0.8643]], "relaxed_in": "r²SCAN", "starting_structure": "a calculated one from the Alexandria database"}, "values": {"refractive_index_at_long_wavelengths": 1.58, "electronic_permittivity": 2.5, "refractive_index_at_589_nm": 1.6, "refractive_index_at_589_nm_by_polarisation": {"across c": 1.56, "along c": 1.67}, "birefringence_at_long_wavelengths": 0.098, "birefringence_at_589_nm": 0.105, "abbe_number": 46, "onset_of_direct_absorption_at_1_per_μm_eV": 5.03, "onset_above_band_gap_eV": 0.5, "onset_of_direct_absorption_at_10_per_μm_eV": 6.69, "direct_absorption_at_589_nm_per_μm": 0, "efficiency_of_an_ideal_solar_cell_0.5_μm_thick_by_direct_absorption_percent": 0.0}, "ground_state": {"method": "r²SCAN", "program": "dft", "energy_above_hull_meV_per_atom": 23, "magnetic_order": "none"}, "notes_on_the_results": {"notes": ["Every transition is moved up by 1.66 eV, which makes the least direct gap 4.59 eV, as in HSE06. The band gap in HSE06 is 4.53 eV, and without phonons nothing is absorbed between the two.", "The transition across r²SCAN's least direct gap, at the zone-boundary point k = (0.5, 0.5, 0), is forbidden or nearly so: its Kane energy 2|p|²/m is under 0.01 eV. No transition at that point up to 3.0 eV higher has a mean Kane energy of 1 eV.", "Direct absorption that is under 1 per μm, but can still matter in a thick piece, begins at the least direct gap of 4.59 eV.", "The polarisations' onsets lie close together: their spread, from where one reaches 1 per μm to where all do, is 0.06 eV.", "Up to 12 eV, the mean ε₂, smoothed by 0.1 eV, has peaks of 0.18 at 5.1 eV, 1.5 at 6.9 eV, 9.7 at 8.0 eV and 0.53 at 8.7 eV.", "Spin–orbit coupling, which is left out, narrows the least direct gap by 0.10 eV, and may move the onsets by as much.", "In hindsight, the test on AgO probably shows no error of HSE06's.", "The remaining notes are on the crystal's structure and ground state.", "The crystal lies 23 meV per atom above another structure of this formula, a measured one (COD 1510360) in space group I-4."]}, "run_times": {"this_property": ["HSE06 single point with band energies (11 atoms, 75 k-points, bands at 6 k-points): 25 s on 16 vCPUs (AMD EPYC).", "r²SCAN single point with independent-particle optics (11 atoms, 75 k-points, 98 bands, k·p interpolation between the k-points): 26 s on 4 vCPUs (AMD EPYC).", "r²SCAN single point with independent-particle optics (11 atoms, 75 k-points, 1 k-point for the optics, 25 empty bands): 10 s on 4 vCPUs (AMD EPYC).", "Together these used 9.1 vCPU-minutes."]}}